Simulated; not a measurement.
{"formula": "CaAgAu3", "space_group": "Cmcm", "property": "band gap", "method": {"name": "HSE06, without phonons or spin–orbit coupling", "program": "dft", "known_error": "In our tests HSE06 closed several narrow gaps, of up to 0.3 eV, and an optical one of 0.75 eV. A zero can also be false where the real crystal has a lower symmetry."}, "structure": {"cell": {"a": 5.611, "b": 13.665, "c": 5.464}, "sites": [["Ca", "4c", 0, 0.3848, 0.25], ["Ag", "4a", 0, 0, 0], ["Au", "4c", 0, 0.819, 0.25], ["Au", "8g", 0.2484, 0.6454, 0.25]], "relaxed_in": "r²SCAN", "starting_structure": "a calculated one from the Alexandria database"}, "values": {"band_gap_eV": 0.0, "band_gap_with_spin_orbit_eV": null}, "ground_state": {"method": "r²SCAN", "program": "dft", "energy_above_hull_meV_per_atom": 66, "band_gap_eV": 0.0, "band_gap_with_spin_orbit_eV": 0.0, "magnetic_order": "none"}, "notes_on_the_results": {"notes": ["HSE06 with spin–orbit coupling wasn't run, since so plain a metal would have no gap with it either."]}, "run_times": {"this_property": ["HSE06 single point with band energies (10 atoms, 90 k-points, bands at 11 k-points): 25 s on 16 vCPUs (AMD EPYC)."]}}